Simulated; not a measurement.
{"formula": "CdC6O4Cl2·3H2O", "space_group": "C2/c", "property": "Seebeck coefficient against doping and temperature", "of": {"carriers": "electrons"}, "method": {"name": "Boltzmann equation at a constant relaxation time, on HSE06's bands with spin–orbit coupling, as our own script fitted them to its levels and r²SCAN's", "program": "The DFT code and BoltzTraP2 26.3.1", "known_error": "In our only tests with gaps over 1 eV in r²SCAN, on three oxides and TiCoSb, whose gaps reach 2.2 eV, it fell short of all 14 measured coefficients, typically by a third. Our checks add no k-points between the lines that a note describes, so a value can occasionally be off by several times what they show, above all where many bands cross near an edge, as in a supercell."}, "notes": ["Each mass is that of one parabolic band with as many electrons and the same conductivity or Seebeck coefficient.", "The values without an axis are for grains of all orientations side by side. In so low a symmetry the axes are the conductivity's principal ones, which are found anew at each doping and temperature.", "While one sign of carrier conducts, the coefficient depends on how the relaxation time changes with energy, and not on its length. The second set of values has scattering in proportion to the density of states, which in doped crystals missed measurements by more, nearly always falling short, and sometimes had the wrong sign.", "The highest power factor is sought among the dopings of 10¹⁷ to 10²¹ per cm³ that give the coefficient the carriers' own sign, and leave the Fermi level within 0.5 eV of the gap.", "Doping only moves the Fermi level in the static crystal's bands, which is crude at 10²¹ per cm³. Phonon drag and polarons are left out, and whether the crystal can be so doped or so heated isn't calculated.", "The remaining notes are on the crystal's structure and ground state.", "The gap of an oxide of Zn, Cd, In or tetravalent Sn in r²SCAN+rVV10 is often half the real one."], "values": {"net_doping_per_cm3": [1e+18, 1e+19, 1e+20, 1e+21], "seebeck_coefficient_microvolt_per_K": {"300 K": [-677, -478, -282, -92], "600 K": [-729, -530, -332, -130], "900 K": [-748, -549, -350, -145]}, "seebeck_coefficient_with_scattering_by_density_of_states_microvolt_per_K": {"300 K": [-625, -427, -233, -59], "600 K": [-696, -498, -299, -100], "900 K": [-724, -526, -327, -122]}, "seebeck_coefficient_by_axis_microvolt_per_K": {"best conducting": {"300 K": [-681, -483, -286, -94], "600 K": [-732, -533, -334, -132], "900 K": [-750, -551, -352, -147]}, "second": {"300 K": [-681, -483, -287, -99], "600 K": [-728, -530, -331, -125], "900 K": [-744, -545, -346, -139]}, "third": {"300 K": [-622, -424, -226, -38], "600 K": [-692, -494, -296, -100], "900 K": [-726, -527, -329, -128]}}, "conductivity_over_relaxation_time_1e18_per_ohm_m_s": {"300 K": [0.006, 0.06, 0.58, 4.5], "600 K": [0.0036, 0.036, 0.35, 2.9], "900 K": [0.0024, 0.024, 0.23, 2.0]}, "conductivity_over_relaxation_time_by_axis_1e18_per_ohm_m_s": {"best conducting": {"300 K": [0.013, 0.13, 1.3, 10], "600 K": [0.0083, 0.083, 0.81, 6.6], "900 K": [0.0056, 0.056, 0.55, 4.6]}, "second": {"300 K": [0.0032, 0.032, 0.31, 2.5], "600 K": [0.0019, 0.019, 0.19, 1.6], "900 K": [0.0013, 0.013, 0.13, 1.0]}, "third": {"300 K": [0.0014, 0.014, 0.13, 0.58], "600 K": [0.00056, 0.0056, 0.054, 0.36], "900 K": [0.00033, 0.0033, 0.032, 0.24]}}, "undoped_seebeck_coefficient_microvolt_per_K": {"900 K": 411}, "undoped_seebeck_coefficient_with_scattering_by_density_of_states_microvolt_per_K": {"900 K": 596}, "undoped_seebeck_coefficient_by_axis_microvolt_per_K": {"best conducting": {"900 K": 873}, "second": {"900 K": -958}, "third": {"900 K": 1122}}, "undoped_conductivity_over_relaxation_time_1e18_per_ohm_m_s": {"900 K": 1.3e-05}, "undoped_conductivity_over_relaxation_time_by_axis_1e18_per_ohm_m_s": {"best conducting": {"900 K": 2e-05}, "second": {"900 K": 1.1e-05}, "third": {"900 K": 8.6e-06}}, "undoped_carriers_of_each_sign_per_cm3": {"900 K": 1900000000000000.0}, "fermi_level_above_the_conduction_band_bottom_eV": {"300 K": [-0.15, -0.08, -0.02, 0.06], "600 K": [-0.35, -0.23, -0.11, 0.02], "900 K": [-0.57, -0.4, -0.22, -0.02]}, "conductivity_mass_in_electron_masses": {"300 K": [4.7, 4.7, 4.8, 6.2], "600 K": [7.8, 7.8, 8.0, 9.9], "900 K": [12, 12, 12, 14]}, "seebeck_mass_in_electron_masses": {"300 K": [4.1, 4.1, 4.1, 3.3], "600 K": [3.1, 3.1, 3.0, 2.5], "900 K": [2.4, 2.4, 2.3, 1.9]}, "highest_power_factor_over_relaxation_time_1e10_W_per_m_K2_s": {"300 K": 6.0, "600 K": 5.9, "900 K": 4.7}, "doping_at_that_power_factor_per_cm3": {"300 K": 3e+20, "600 K": 5e+20, "900 K": 5e+20}, "seebeck_coefficient_at_that_power_factor_microvolt_per_K": {"300 K": -180, "600 K": -195, "900 K": -201}, "gap_of_these_bands_eV": 2.11}, "structure": {"cell": {"a": 4.727, "b": 14.462, "c": 14.026, "beta": 91.37}, "sites": [["Cd", "4e", 0, 0.1089, 0.25], ["H", "8f", 0.1244, 0.2004, 0.7896], ["H", "8f", 0.1015, 0.4981, 0.8552], ["H", "8f", 0.1839, 0.0706, 0.6929], ["C", "8f", 0.0369, 0.3197, 0.4813], ["C", "8f", 0.0624, 0.2462, 0.4178], ["C", "8f", 0.2006, 0.325, 0.5655], ["O", "4e", 0, 0.8386, 0.25], ["O", "8f", 0.0995, 0.2331, 0.1533], ["O", "8f", 0.1644, 0.3837, 0.6298], ["O", "8f", 0.2155, -0.0065, 0.173], ["Cl", "8f", 0.2239, 0.4014, 0.0405]], "relaxed_in": "r²SCAN+rVV10", "starting_structure": "a measured one from the Crystallography Open Database"}, "ground_state": {"method": "r²SCAN+rVV10", "program": "dft", "energy_above_hull_meV_per_atom": 218, "magnetic_order": "none"}, "notes_on_the_results": {"notes": ["The bands are r²SCAN's, corrected by a fit to HSE06's own levels at 36 k-points. Near the edges the fit misses a point that is left out of it by about 1 meV, on average.", "The bands have a gap of 2.11 eV, against a gap of 1.37 eV in r²SCAN with spin–orbit coupling.", "The sums count the calculated bands' states within 1.2 eV of the band edges, with BoltzTraP2's limit on the Fermi function's argument (fd._FD_XMAX) set to 60. For the second set, our script finds the mean squared velocity at each energy in bins of 0.005 meV, on up to eight randomly shifted k-meshes.", "BoltzTraP2 interpolated the bands from 614 k-points that symmetry leaves distinct, and misses further points near the edges by about 1 meV. The crystal's lattice planes lie up to 14.0 Å apart, so each k-point near a band edge was put on a line of 16 across the zone, at right angles to those planes. As a check, the sums were repeated with lines of half as many, and with a Fourier series that is smoother from one line to the next, each time with other random shifts. That changes the given tables of Seebeck coefficients and conductivities by 5% or less, with a coefficient's size taken as at least 86 μV/K and at most 500.", "The undoped values hang on the gap, and the coefficient above all on the assumption that electrons and holes have the same relaxation time. At 900 K they hold only for a perfect crystal, since a real one's defects can outnumber so few carriers. At 300 and 600 K so few carriers cross the gap that they aren't given.", "The remaining notes are on the crystal's structure and ground state.", "Its volume ends 5% smaller than in the measured structure from which it began. The calculation leaves out thermal and zero-point expansion."]}, "run_times": {"this_property": ["r²SCAN single point, 2 runs (44 atoms): 7 s (24 k-points) and 19 s (80 k-points) on 16 vCPUs (AMD EPYC).", "r²SCAN single point with band energies, 3 runs (44 atoms, 24 k-points): from 14 s (bands at 56 k-points) to 15 s (bands at 48 k-points) on 16 vCPUs (AMD EPYC), summing to 43 s.", "r²SCAN+SOC single point with band energies, 4 runs (44 atoms, 24 k-points): from 29 s (bands at 6 k-points) to 1.9 min (bands at 65 k-points) on 16 vCPUs, summing to 3.8 min.", "Gaussian-process model of a hybrid's correction to the bands, 3 runs: 1 s each on 4 vCPUs (AMD EPYC), summing to 3 s.", "HSE06+SOC single point with band energies, 5 runs (44 atoms, 12 k-points, bands at 6 k-points, light settings): 77 s to 2.9 min each on 32 vCPUs, summing to 11 min.", "r²SCAN+SOC single point with band energies, 7 runs (44 atoms, 24 k-points): from 60 s (bands at 72 k-points) to 3.1 min (bands at 71 k-points) on 16 vCPUs (Intel Xeon), summing to 15 min.", "BoltzTraP2, band interpolation and Boltzmann transport, 3 runs (44 atoms, 6 bands): from 5 s (310 irreducible k-points) to 11 s (614 irreducible k-points) on 4 vCPUs (Intel Xeon), summing to 26 s.", "Together these used 11 vCPU-hours."]}}